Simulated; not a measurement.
{"formula": "Zr8C3N4", "space_group": "C2/m", "property": "electric field gradients and quadrupole couplings", "method": {"name": "r²SCAN", "program": "dft", "known_error": "In our tests on 74 crystals, 83 quadrupole couplings of various elements lay typically 10% from the measured ones, and within 25% four times in five, though small ones can be far off."}, "notes": ["The gradients are for atoms at rest. Vzz is the tensor's principal value of largest size. A coupling is the size of eQVzz/h, for the isotope's tabulated quadrupole moment Q (Stone, IAEA, INDC(NDS)-0833, 2021). A site's number counts its element's sites in the structure's order."], "caution": "Some of these results are doubtful; see the notes after them.", "values": {"sites": {"Zr1": {"Vzz_1e21_V_per_m2": -5.87, "asymmetry": 0.99, "isotope": "91Zr", "quadrupole_coupling_size_MHz": 25.0, "highest_NQR_line_MHz": 6.62}, "Zr2": {"Vzz_1e21_V_per_m2": -9.66, "asymmetry": 0.27, "isotope": "91Zr", "quadrupole_coupling_size_MHz": 41.1, "highest_NQR_line_MHz": 12.2}, "Zr3": {"Vzz_1e21_V_per_m2": -5.31, "asymmetry": 0.41, "isotope": "91Zr", "quadrupole_coupling_size_MHz": 22.6, "highest_NQR_line_MHz": 6.57}, "Zr4": {"Vzz_1e21_V_per_m2": 8.35, "asymmetry": 0.75, "isotope": "91Zr", "quadrupole_coupling_size_MHz": 35.5, "highest_NQR_line_MHz": 9.79}, "C1": {"Vzz_1e21_V_per_m2": 0.35, "asymmetry": 0.39}, "C2": {"Vzz_1e21_V_per_m2": -0.28, "asymmetry": 0.6}, "N1": {"Vzz_1e21_V_per_m2": -0.4, "asymmetry": 0.27, "Vzz_axis": "at 27° to its shortest bond (to Zr)", "isotope": "14N", "quadrupole_coupling_size_MHz": 0.197, "highest_NQR_line_MHz": 0.161}, "N2": {"Vzz_1e21_V_per_m2": -0.37, "asymmetry": 0.81, "Vzz_axis": "at 77° to its shortest bond (to Zr)", "isotope": "14N", "quadrupole_coupling_size_MHz": 0.181, "highest_NQR_line_MHz": 0.173}, "N3": {"Vzz_1e21_V_per_m2": 0.42, "asymmetry": 0.57, "Vzz_axis": "at 70° to its shortest bond (to Zr)", "isotope": "14N", "quadrupole_coupling_size_MHz": 0.207, "highest_NQR_line_MHz": 0.184}}}, "structure": {"cell": {"a": 9.271, "b": 9.289, "c": 6.561, "beta": 134.9}, "sites": [["Zr", "4g", 0, 0.2486, 0], ["Zr", "4h", 0, 0.2567, 0.5], ["Zr", "4i", 0.2567, 0, 0.0146], ["Zr", "4i", 0.2563, 0, 0.5006], ["C", "2a", 0, 0, 0], ["C", "4f", 0.25, 0.25, 0.5], ["N", "2b", 0, 0.5, 0], ["N", "2d", 0, 0.5, 0.5], ["N", "4e", 0.25, 0.25, 0]], "relaxed_in": "r²SCAN", "starting_structure": "a calculated one from the Alexandria database"}, "ground_state": {"method": "r²SCAN", "program": "dft", "energy_above_hull_meV_per_atom": 24, "magnetic_order": "none"}, "notes_on_the_results": {"notes": ["At N1, a coarser mesh of k-points changes the gradient by 12%.", "By Löwdin's projections, N1's p orbital along the axis of Vzz holds 1.43 electrons, and the two across it 1.42 each on average; N2's p orbital along the axis of Vzz holds 1.40 electrons, and the two across it 1.39 each on average; N3's p orbital along the axis of Vzz holds 1.41 electrons, and the two across it 1.42 each on average. These counts move charge from anions to cations, so they compare only between sites with like neighbours, and to about 0.03 electron. In our tests an imbalance of under 0.2 electron followed the gradient poorly.", "At Zr1, Zr2, Zr3, Zr4, C1 and C2, a coarser mesh of k-points may change the gradient by up to a quarter, or by 0.04 × 10²¹ V/m² where it is small.", "Where the asymmetry is near 1, Vzz's sign and axis say little."]}, "run_times": {"this_property": ["r²SCAN single point with electric field gradients, 2 runs (15 atoms): 10 s (432 k-points) and 17 s (10×10×10 k-mesh) on 16 vCPUs (AMD EPYC).", "r²SCAN single point (15 atoms, 432 k-points): 9 s on 16 vCPUs (AMD EPYC).", "Together these used 9.6 vCPU-minutes."]}}